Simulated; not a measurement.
{"formula": "LiSn", "space_group": "P2/m", "property": "plasma frequency and Fermi velocity", "method": {"name": "r²SCAN", "program": "The DFT code and BoltzTraP2 26.3.1", "known_error": "In our tests on 28 metals, its plasma frequencies missed the measured ones by 13% in the median and were mostly too high, most of all in the magnets Fe and FeSn, at 1.7 and 2.6 times the measured."}, "notes": ["BoltzTraP2 interpolated the bands from 3277 irreducible k-points. The sums over the Fermi surface are at 300 K, without spin–orbit coupling. The plasma frequency is Drude's, unscreened. All electrons are taken to have one mean free path λ, which isn't calculated. Correlations that make electrons heavier are left out."], "structure": {"cell": {"a": 5.202, "b": 3.174, "c": 7.733, "beta": 104.87}, "sites": [["Li", "1a", 0, 0, 0], ["Li", "2m", 0.2247, 0, 0.6732], ["Sn", "1e", 0.5, 0.5, 0], ["Sn", "2n", 0.2667, 0.5, 0.3404]], "relaxed_in": "r²SCAN", "starting_structure": "a measured one from the Crystallography Open Database"}, "values": {"plasma_frequency_eV": 6.5, "rms_fermi_velocity_1e5_m_per_s": 11.3, "resistivity_times_mean_free_path_1e-16_ohm_m2": 13.9, "lowest_plasma_frequency_eV": 4.41, "highest_plasma_frequency_eV": 7.87, "resistivity_times_mean_free_path_along_best_axis_1e-16_ohm_m2": 10.1, "resistivity_times_mean_free_path_along_worst_axis_1e-16_ohm_m2": 25.1}, "ground_state": {"method": "r²SCAN", "program": "dft", "energy_above_hull_meV_per_atom": 0, "magnetic_order": "none"}, "notes_on_the_results": {"notes": ["The plasma frequency is 7.87 eV along b, 6.73 at 2° from c and 4.41 at 2° from the normal to the bc plane, with a root mean square of 6.50. On their own k-mesh, these sums have 0.26 states per eV and atom at the Fermi level.", "The resistivity times λ is 10.1 × 10⁻¹⁶ Ω m² along b, 13.1 along c and 25.1 normal to the bc plane, with a harmonic mean of 13.9."]}, "run_times": {"this_property": ["r²SCAN single point with band energies (6 atoms, 336 k-points, bands at 169 k-points): 13 s on 4 vCPUs (AMD EPYC).", "r²SCAN single point with band energies, 6 runs (6 atoms, 336 k-points): from 7 s (bands at 320 k-points) to 33 s (bands at 3,277 k-points) on 16 vCPUs (AMD EPYC), summing to 78 s.", "BoltzTraP2, band interpolation and Boltzmann transport, 3 runs (6 atoms): from 11 s (5 bands, 462 irreducible k-points) to 12 s (5 bands, 1,180 irreducible k-points) on 4 vCPUs (AMD EPYC), summing to 35 s.", "BoltzTraP2, band interpolation and Boltzmann transport (6 atoms, 5 bands, 3,277 irreducible k-points): 47 s on 32 vCPUs (AMD EPYC).", "Together these used 49 vCPU-minutes."]}}